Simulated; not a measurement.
{"formula": "SrAuSn", "space_group": "P-6m2", "property": "plasma frequency and Fermi velocity", "method": {"name": "r²SCAN", "program": "The DFT code and BoltzTraP2 26.3.1", "known_error": "In our tests on 28 metals, its plasma frequencies missed the measured ones by 13% in the median and were mostly too high, most of all in the magnets Fe and FeSn, at 1.7 and 2.6 times the measured."}, "notes": ["BoltzTraP2 interpolated the bands from 216 irreducible k-points. The sums over the Fermi surface are at 300 K, without spin–orbit coupling. The plasma frequency is Drude's, unscreened. All electrons are taken to have one mean free path λ, which isn't calculated. Correlations that make electrons heavier are left out."], "values": {"plasma_frequency_eV": 4.45, "rms_fermi_velocity_1e5_m_per_s": 8.22, "resistivity_times_mean_free_path_1e-16_ohm_m2": 21.9, "lowest_plasma_frequency_eV": 3.65, "highest_plasma_frequency_eV": 5.74, "resistivity_times_mean_free_path_along_best_axis_1e-16_ohm_m2": 13.1, "resistivity_times_mean_free_path_along_worst_axis_1e-16_ohm_m2": 33.2}, "structure": {"cell": {"a": 4.825, "c": 4.058}, "sites": [["Sr", "1a", 0, 0, 0], ["Au", "1d", "1/3", "2/3", 0.5], ["Sn", "1f", "2/3", "1/3", 0.5]], "relaxed_in": "r²SCAN", "starting_structure": "a calculated one from the Alexandria database"}, "ground_state": {"method": "r²SCAN", "program": "dft", "energy_above_hull_meV_per_atom": 21, "magnetic_order": "none"}, "notes_on_the_results": {"notes": ["The plasma frequency is 3.65 eV in the ab plane and 5.74 along c, with a root mean square of 4.45. On their own k-mesh, these sums have 0.31 states per eV and atom at the Fermi level.", "The resistivity times λ is 33.2 × 10⁻¹⁶ Ω m² in the ab plane and 13.1 along c, with a harmonic mean of 21.9.", "The remaining notes are on the crystal's structure and ground state.", "The crystal lies 21 meV per atom above another structure of this formula, a measured one (COD 1510302) in space group Pnma."]}, "run_times": {"this_property": ["r²SCAN single point with band energies, 3 runs (3 atoms, 640 k-points): from 18 s (bands at 320 k-points) to 22 s (bands at 216 k-points) on 4 vCPUs (Intel Xeon), summing to 61 s.", "BoltzTraP2, band interpolation and Boltzmann transport, 2 runs (3 atoms, 4 bands): 9 s (98 irreducible k-points) and 10 s (216 irreducible k-points) on 4 vCPUs (AMD EPYC).", "Together these used 5.3 vCPU-minutes."]}}